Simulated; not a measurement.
{"material": "P4/mmm MnGa(101) on R3m MoS₂(0001)", "family": "metals on semiconductors and insulators", "design": {"substrate": "MoS2 R3m", "film": "MnGa", "fit": 1}, "method": "One abrupt interface between two stoichiometric slabs in vacuum, at 0 K, with the film strained to the substrate. Indices are on the axes of each space group's standard setting. Each crystal was relaxed beforehand in r²SCAN+rVV10 in VASP. The learned potential PET-MAD ranked its faces and endings, and with D3 chose the arrangement, and but for magnetic metals and some other magnets set the film's thinning and inner displacements and each slab's far face, which DFT holds as they are. r²SCAN+rVV10 in our DFT code (PAW, 480 eV, dipole correction) relaxed up to 6 Å on each side of the interface, and the same atoms of each slab alone, for up to three pairs of endings. The values are those of the pair with the highest work of separation less the cost of its two cuts, which is the potential's less what the bare slabs gain in DFT. Band edges are those of the unstrained bulk crystals in HSE06, plus any spin–orbit shift from r²SCAN in VASP, lined up by the atoms' potentials in each slab's middle, and followed to the interface along any field there.", "check_against_measurements": {"summary": "The barriers were compared with published measurements on 249 pairs, whatever face was measured and with a pair's two barriers related by its measured gap, and were 0.45 eV off for electrons and 0.53 for holes (root mean square), with the largest misses on wide gaps. Their differences between two substrates under one metal beat predicting none, though for electrons only narrowly without the gaps of over 5 eV, but those between two metals on one substrate didn't: they were 0.44 eV off against 0.38, though 70% of those measured at 0.2 eV or more had the right sign. The works were compared with those of 62 pairs, mostly from liquid drops on ceramics or glass and then raised by 28% (the median by which the solid metals' calculated surface energies exceed their liquids' measured surface tensions), and were 0.76 J/m² too high on average, most of all on nitrides, SiC and diamond, and their differences were worse than predicting none (1.04 against 0.54 J/m²). The dipole is unchecked. Where two metals' barriers were calculated to differ by 0.65 eV or more, the measured difference was typically a third of that, so a ranking of metals is the calculation's, and may not hold in real contacts. The 25 electron barriers that were calculated at 0.6 eV or less, with 1.5 eV or more for holes, were 0.5 eV too low on average. About a fifth of the library was added after this comparison: most of its magnets, ordered alloys and semimetals, every crystal of over 24 atoms, and those with Pr, Nd or a noble gas. Eleven electron barriers with those metals, seven of them Cr's, were then 0.77 eV off, or 0.43 without Cr on BN, which was 2.2 eV too low. Three more were stopped unfinished.", "properties": {"electron barrier": {"bar": "missed, with an error in a change of substrate of 0.63 eV, against a bar of 0.40 and 1.31 for predicting no change", "least_change_taken_as_resolved": "0.65 eV"}, "hole barrier": {"bar": "missed, with an error in a change of substrate of 0.80 eV, against a bar of 0.40 and 1.71 for predicting no change", "least_change_taken_as_resolved": "0.8 eV"}}, "failed": {"a barrier's change between two metals on one substrate": "an error of 0.44 eV, against a bar of 0.40 and 0.38 for predicting no change", "work of separation": "an error in a change of 1.04 J/m², against a bar of 0.45 and 0.54 for predicting no change"}}, "warnings": ["r²SCAN often makes a magnetic metal's moments too large, as it may MnGa's.", "Nothing tests how far the two crystals would react in time, or whether this interface could be grown. Other faces, endings or oxygen contents can give very different values."], "caution": "Some of these results are doubtful; see the notes after them.", "substrate": {"formula": "MoS2", "space_group": "R3m", "lattice_lengths_A": [3.178, 3.178, 18.608], "face": "(0001)", "cells_in_the_ending": 1, "outer_planes_before_relaxing": "S, Mo at 1.6 Å", "on_the_relaxed_bare_face": "each element's outermost atom lies at a depth of 0.0 Å for S and 1.6 Å for Mo", "hse06_gap_eV": 1.41, "r2scan_rvv10_gap_without_spin_orbit_coupling_eV": 1.02, "spin_orbit_coupling_included": true, "bare_ionisation_energy_eV": 5.74, "bare_electron_affinity_eV": 4.33}, "film": {"formula": "MnGa", "space_group": "P4/mmm", "lattice_lengths_A": [2.766, 2.766, 3.642], "face": "(101)", "cells_in_the_ending": 1, "outer_planes_before_relaxing": "Mn₂Ga₂, Mn₂Ga₂ at 2.2 Å", "on_the_relaxed_bare_face": "each element's outermost atom lies at a depth of 0.0 Å for Ga and 0.1 Å for Mn", "note": "The lattice lengths are the unstrained crystal's, and the bare levels the strained film's.", "bare_work_function_eV": 4.55}, "fit": "2 cells of MnGa(101) on 6 of MoS₂(0001), with [010] along [10-10], in 52.5 Å² and 120 atoms; the film is strained by +4.2% and −0.5% in the plane and −2.1% along its normal", "values": {"electron_barrier_eV": 0.55, "hole_barrier_eV": 0.86, "work_of_separation_J_per_m2": 0.54, "shortest_distance_across_A": 2.68, "interface_dipole_eV": -0.33}, "standard_errors": {}, "definitions": {"electron_barrier_eV": "The substrate's conduction edge less the Fermi level.", "hole_barrier_eV": "The Fermi level less the substrate's valence edge.", "work_of_separation_J_per_m2": "The energy to part the interface into two relaxed slabs, with the film still strained.", "shortest_distance_across_A": "The shortest distance between an atom of the substrate and one of the film.", "interface_dipole_eV": "How far joining raises the film's levels against the substrate's, from where a common vacuum level puts them."}, "search": ["the learned potential PET-MAD, with D3's dispersion, relaxed 32 placings, and has a work of separation of 1.26 J/m² for this one", "MoS₂ ends, before relaxing and in one cell of its face, in S, Mo at 1.6 Å", "MnGa ends, before relaxing and in one cell of its face, in Mn₂Ga₂, Mn₂Ga₂ at 2.2 Å", "MnGa's (101) is (111) on the fcc-like axes that are often used for it", "the potential has no spin, and was given V in place of Mn", "in the search, magnetic MnGa kept its bulk's structure throughout"], "other_endings": [], "bonding": "shortest distance across 2.68 Å (Mn–S, the film's atom first); contacts within 1.17 times their covalent radii and 0.7 Å of both atoms' shortest: Mn–S 3.8 per nm² at 2.68 Å", "magnetism": ["bulk MnGa is antiferromagnetic, with 3.4 µB on Mn, which came lowest from 6 collinear starts in VASP's r²SCAN before it was relaxed, by 32 meV for each magnetic atom; longer and non-collinear orders weren't tried, and the real crystal's may differ", "in our DFT code's spheres, which differ from VASP's, its magnetic atoms nearest the interface have 3.9 µB on Mn, against 4.0 µB on Mn at the bare face; inside the slab they have 3.5 µB on Mn", "MnGa's cells are counted as magnetic ones, and its slab's moments needn't cancel", "with spins started as in the bulk, the joined cell has 0.0 µB, and its parts 0.0"], "moments_of_the_structures_atoms_bohr_magnetons": [-0.0, 0.0, -0.0, 0.0, -0.0, -0.0, -0.0, -0.0, -0.0, -0.0, 0.02, -0.0, -0.0, 0.0, -0.0, -0.0, 0.0, -0.0, -0.0, -0.0, -0.0, -0.0, 0.02, -0.0, -0.0, -0.0, 0.0, 0.0, -0.0, 0.0, 0.0, 0.0, 0.0, 0.0, -0.02, 0.0, -0.0, 0.0, -0.0, -0.0, 0.0, -0.0, -0.0, 0.0, -0.0, 0.0, -0.02, 0.01, -0.0, -0.0, 0.0, 0.0, -0.0, 0.0, 0.0, -0.0, 0.0, -0.0, 0.02, -0.01, -0.0, -0.0, 0.0, -0.0, 0.0, 0.0, 0.0, 0.0, 0.0, 0.0, -0.02, 0.0, 3.89, 0.01, -3.89, -0.01, 3.46, -0.0, -3.46, 0.0, 3.46, -0.0, -3.46, 0.0, 3.49, 0.0, -3.5, -0.0, 3.52, 0.0, -3.54, -0.0, 3.92, -0.02, -3.9, 0.02, 3.89, 0.01, -3.89, -0.01, 3.46, -0.0, -3.46, 0.0, 3.46, -0.0, -3.46, 0.0, 3.5, 0.0, -3.49, -0.0, 3.54, 0.0, -3.52, -0.0, 3.9, -0.02, -3.92, 0.02], "structure": {"cell_A": [[0.0, 5.504, 0.0], [-9.533, 0.0, 0.0], [0.0, 0.0, 48.0]], "symbols": "S Mo S S Mo S S Mo S S Mo S S Mo S S Mo S S Mo S S Mo S S Mo S S Mo S S Mo S S Mo S S Mo S S Mo S S Mo S S Mo S S Mo S S Mo S S Mo S S Mo S S Mo S S Mo S S Mo S S Mo S Mn Ga Mn Ga Mn Ga Mn Ga Mn Ga Mn Ga Mn Ga Mn Ga Mn Ga Mn Ga Mn Ga Mn Ga Mn Ga Mn Ga Mn Ga Mn Ga Mn Ga Mn Ga Mn Ga Mn Ga Mn Ga Mn Ga Mn Ga Mn Ga", "substrate_atoms": 72, "positions_from_the_learned_potential_A": [[-4.77, 0.93, 6.6], [-4.77, 2.76, 8.15], [-4.77, 0.93, 9.71], [-6.36, 0.0, 12.74], [-6.36, 1.83, 14.3], [-6.36, 0.0, 15.85], [-6.36, 1.83, 18.95], [-4.77, 0.92, 20.5], [-6.36, 1.83, 22.06], [-4.75, 0.91, 25.04], [-4.76, 2.75, 26.61], [-4.8, 0.92, 28.14], [-6.36, 3.68, 6.6], [-6.36, 0.01, 8.15], [-6.36, 3.68, 9.71], [-7.94, 2.75, 12.74], [-7.94, 4.59, 14.3], [-7.94, 2.75, 15.85], [-7.94, 4.59, 18.95], [-6.36, 3.67, 20.5], [-7.94, 4.59, 22.06], [-6.35, 3.65, 25.04], [-6.35, 5.48, 26.58], [-6.34, 3.66, 28.23], [-1.59, 0.93, 6.6], [-1.59, 2.76, 8.15], [-1.59, 0.93, 9.71], [-3.18, 0.0, 12.74], [-3.18, 1.83, 14.3], [-3.18, 0.0, 15.85], [-3.18, 1.83, 18.95], [-1.59, 0.92, 20.5], [-3.18, 1.83, 22.06], [-1.58, 0.89, 25.04], [-1.58, 2.72, 26.59], [-1.58, 0.91, 28.23], [-3.18, 3.68, 6.6], [-3.18, 0.01, 8.15], [-3.18, 3.68, 9.71], [-4.77, 2.75, 12.74], [-4.77, 4.59, 14.3], [-4.77, 2.75, 15.85], [-4.77, 4.59, 18.95], [-3.18, 3.67, 20.5], [-4.77, 4.59, 22.06], [-3.17, 3.67, 25.04], [-3.17, 5.5, 26.61], [-3.13, 3.66, 28.15], [-7.95, 0.93, 6.6], [-7.95, 2.76, 8.15], [-7.95, 0.93, 9.71], [-0.0, 0.0, 12.74], [-0.0, 1.83, 14.3], [-9.53, 0.0, 15.85], [-0.0, 1.83, 18.95], [-7.94, 0.92, 20.5], [-9.53, 1.83, 22.06], [-7.94, 0.92, 25.04], [-7.93, 2.75, 26.61], [-7.89, 0.91, 28.14], [-0.0, 3.68, 6.6], [-0.0, 0.01, 8.15], [-0.0, 3.68, 9.71], [-1.59, 2.75, 12.74], [-1.59, 4.59, 14.3], [-1.59, 2.75, 15.85], [-1.59, 4.59, 18.95], [-0.0, 3.67, 20.5], [-1.59, 4.59, 22.06], [-9.52, 3.67, 25.04], [-9.53, 5.5, 26.61], [-0.03, 3.67, 28.14], [-0.72, 3.61, 41.4], [-3.1, 4.99, 41.4], [-5.49, 3.61, 41.4], [-7.87, 4.99, 41.4], [-8.51, 3.61, 39.24], [-1.36, 4.99, 39.24], [-3.74, 3.61, 39.24], [-6.13, 4.99, 39.24], [-6.77, 3.61, 37.09], [-9.15, 4.99, 37.09], [-2.0, 3.61, 37.09], [-4.38, 4.99, 37.09], [-5.02, 3.61, 34.93], [-7.4, 4.99, 34.93], [-0.26, 3.61, 34.93], [-2.64, 4.99, 34.93], [-3.28, 3.61, 32.77], [-5.66, 4.99, 32.77], [-8.04, 3.61, 32.77], [-0.89, 4.99, 32.77], [-1.53, 3.61, 30.61], [-3.92, 4.99, 30.61], [-6.3, 3.61, 30.61], [-8.68, 4.99, 30.61], [-0.72, 0.86, 41.4], [-3.1, 2.23, 41.4], [-5.49, 0.86, 41.4], [-7.87, 2.23, 41.4], [-8.51, 0.86, 39.24], [-1.36, 2.23, 39.24], [-3.74, 0.86, 39.24], [-6.13, 2.23, 39.24], [-6.77, 0.86, 37.09], [-9.15, 2.23, 37.09], [-2.0, 0.86, 37.09], [-4.38, 2.23, 37.09], [-5.02, 0.86, 34.93], [-7.4, 2.23, 34.93], [-0.26, 0.86, 34.93], [-2.64, 2.23, 34.93], [-3.28, 0.86, 32.77], [-5.66, 2.23, 32.77], [-8.04, 0.86, 32.77], [-0.89, 2.23, 32.77], [-1.53, 0.86, 30.61], [-3.92, 2.23, 30.61], [-6.3, 0.86, 30.61], [-8.68, 2.23, 30.61]], "relaxed_positions_A": [[-4.77, 0.93, 6.6], [-4.77, 2.76, 8.15], [-4.77, 0.93, 9.71], [-6.36, 0.0, 12.74], [-6.36, 1.83, 14.3], [-6.36, 0.0, 15.85], [-6.36, 1.83, 18.95], [-4.77, 0.92, 20.5], [-6.36, 1.83, 22.06], [-4.84, 0.9, 25.17], [-4.85, 2.73, 26.72], [-4.87, 0.9, 28.28], [-6.36, 3.68, 6.6], [-6.36, 0.01, 8.15], [-6.36, 3.68, 9.71], [-7.94, 2.75, 12.74], [-7.94, 4.59, 14.3], [-7.94, 2.75, 15.85], [-7.94, 4.59, 18.95], [-6.36, 3.67, 20.5], [-7.94, 4.59, 22.06], [-6.44, 3.65, 25.17], [-6.44, 5.48, 26.71], [-6.42, 3.65, 28.32], [-1.59, 0.93, 6.6], [-1.59, 2.76, 8.15], [-1.59, 0.93, 9.71], [-3.18, 0.0, 12.74], [-3.18, 1.83, 14.3], [-3.18, 0.0, 15.85], [-3.18, 1.83, 18.95], [-1.59, 0.92, 20.5], [-3.18, 1.83, 22.06], [-1.67, 0.89, 25.17], [-1.67, 2.73, 26.71], [-1.66, 0.9, 28.32], [-3.18, 3.68, 6.6], [-3.18, 0.01, 8.15], [-3.18, 3.68, 9.71], [-4.77, 2.75, 12.74], [-4.77, 4.59, 14.3], [-4.77, 2.75, 15.85], [-4.77, 4.59, 18.95], [-3.18, 3.67, 20.5], [-4.77, 4.59, 22.06], [-3.26, 3.66, 25.16], [-3.26, 5.49, 26.73], [-3.25, 3.64, 28.27], [-7.95, 0.93, 6.6], [-7.95, 2.76, 8.15], [-7.95, 0.93, 9.71], [0.0, 0.0, 12.74], [0.0, 1.83, 14.3], [-9.53, 0.0, 15.85], [0.0, 1.83, 18.95], [-7.94, 0.92, 20.5], [-9.53, 1.83, 22.06], [-8.03, 0.9, 25.16], [-8.02, 2.73, 26.73], [-8.01, 0.89, 28.27], [-0.0, 3.68, 6.6], [-0.0, 0.01, 8.15], [-0.0, 3.68, 9.71], [-1.59, 2.75, 12.74], [-1.59, 4.59, 14.3], [-1.59, 2.75, 15.85], [-1.59, 4.59, 18.95], [0.0, 3.67, 20.5], [-1.59, 4.59, 22.06], [-9.61, 3.65, 25.17], [-9.61, 5.48, 26.72], [-0.1, 3.65, 28.28], [-0.56, 3.68, 42.06], [-2.94, 5.06, 42.06], [-5.32, 3.68, 42.06], [-7.71, 5.06, 42.06], [-8.35, 3.68, 39.9], [-1.2, 5.06, 39.9], [-3.58, 3.68, 39.9], [-5.96, 5.06, 39.9], [-6.6, 3.68, 37.75], [-8.99, 5.06, 37.75], [-1.84, 3.68, 37.75], [-4.22, 5.06, 37.75], [-4.84, 3.68, 35.55], [-7.23, 5.05, 35.56], [-0.08, 3.68, 35.56], [-2.46, 5.06, 35.56], [-3.07, 3.68, 33.39], [-5.45, 5.05, 33.34], [-7.85, 3.68, 33.38], [-0.68, 5.06, 33.34], [-1.33, 3.69, 31.1], [-3.77, 5.04, 31.14], [-6.16, 3.67, 30.99], [-8.53, 5.07, 31.13], [-0.56, 0.93, 42.06], [-2.94, 2.31, 42.06], [-5.32, 0.93, 42.06], [-7.71, 2.31, 42.06], [-8.35, 0.93, 39.9], [-1.2, 2.31, 39.9], [-3.58, 0.93, 39.9], [-5.96, 2.31, 39.9], [-6.6, 0.93, 37.75], [-8.99, 2.31, 37.75], [-1.84, 0.93, 37.75], [-4.22, 2.31, 37.75], [-4.85, 0.93, 35.56], [-7.23, 2.31, 35.56], [-0.08, 0.93, 35.55], [-2.46, 2.3, 35.56], [-3.08, 0.93, 33.38], [-5.45, 2.31, 33.34], [-7.83, 0.93, 33.39], [-0.68, 2.3, 33.34], [-1.39, 0.92, 30.99], [-3.77, 2.32, 31.13], [-6.1, 0.93, 31.1], [-8.53, 2.29, 31.14]], "largest_force_eV_per_A": 0.068}, "notes_on_the_results": {"known_limit": "Against measurements of liquid metals on crystals with a gap, this method's works of separation did worse than predicting no change. They are those of ideal, clean faces, and can be many times the measured ones, above all on diamond, SiC and nitrides. Our DFT code often warns that a k-mesh, which is shifted off Γ, lacks the crystal's symmetry. For 107 bulk crystals with that warning, the HSE06 gaps were within 0.1 eV of VASP's. Its effect on the slabs is untested. ", "warnings": ["Real MnGa of this structure is a ferromagnet (arXiv:1309.0298), unlike this order."]}, "run_times": ["structure search with the learned potential PET-MAD and D3 (120 atoms): 238 s on 16 vCPUs (AMD EPYC).", "r²SCAN+rVV10 potentials and edges of a bulk crystal in our DFT code (3 atoms): 9 s on 16 vCPUs (AMD EPYC).", "HSE06 band edges of a bulk crystal in our DFT code (3 atoms): 17 s on 16 vCPUs (AMD EPYC).", "r²SCAN+rVV10 relaxation of a slab in our DFT code, 3 runs (48 to 120 atoms): 31 to 2,720 s each on 16 vCPUs (Intel Xeon).", "r²SCAN+rVV10 single point of a slab in our DFT code (120 atoms): 542 s on 60 vCPUs (Intel Xeon).", "r²SCAN+rVV10 single point of a slab in our DFT code, 2 runs (48 to 72 atoms): 101 to 161 s each on 16 vCPUs (Intel Xeon)."]}